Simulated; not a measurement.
{"formula": "Sn2O(PO4)2", "space_group": "Pnma", "property": "Mössbauer parameters", "of": {"nucleus": "119Sn"}, "method": {"name": "r²SCAN", "program": "dft", "known_error": "In our tests its isomer shifts missed 27 measured ones by 0.12 mm/s on average, and its splittings were typically a quarter off, and too large for tin(II)."}, "notes": ["The parameters are for atoms at rest. Velocities are for the γ ray of 23.87 keV. The splitting has the sign of eQVzz, for the excited level's tabulated quadrupole moment Q of −132 mb (Stone, IAEA, INDC(NDS)-0833, 2021). A site's number counts its element's sites in the structure's order.", "The isomer shift is against CaSnO₃ or SnO₂, from the density at the nucleus by a straight line that is fitted to the measured shifts of 27 sites. How well it ranks similar crystals hasn't been tested.", "Spin–orbit coupling is left out, which can move the gradients at and beside Sn. In our tests it moved some heavy elements' by next to nothing, and Bi's in Bi₂Se₃ by over half.", "The remaining notes are on the crystal's structure and ground state.", "The gap in r²SCAN is typically 20 to 30% too narrow, by our tests."], "structure": {"cell": {"a": 14.287, "b": 6.517, "c": 7.948}, "sites": [["Sn", "4a", 0, 0, 0], ["Sn", "4c", 0.1233, 0.25, 0.3536], ["P", "4c", 0.306, 0.25, 0.4183], ["P", "4c", 0.4406, 0.25, 0.8507], ["O", "4c", 0.0095, 0.25, 0.5058], ["O", "4c", 0.0408, 0.25, 0.1425], ["O", "4c", 0.2223, 0.25, 0.5424], ["O", "4c", 0.2559, 0.25, 0.2459], ["O", "4c", 0.4977, 0.25, 0.6765], ["O", "8d", 0.1202, 0.5605, 0.3455], ["O", "8d", 0.1332, 0.556, 0.9409]], "relaxed_in": "r²SCAN", "starting_structure": "a calculated one from the Materials Project"}, "values": {"sites": {"Sn1": {"isomer_shift_mm_per_s": 0.02, "quadrupole_splitting_mm_per_s": -1.47, "Vzz_1e21_V_per_m2": 17.1, "asymmetry": 0.49, "Vzz_axis": "at 87° to its shortest bond (to O)"}, "Sn2": {"isomer_shift_mm_per_s": -0.2, "quadrupole_splitting_mm_per_s": 0.53, "Vzz_1e21_V_per_m2": -6.37, "asymmetry": 0.24, "Vzz_axis": "at 64° to its shortest bond (to O)"}}, "mean_isomer_shift_mm_per_s": -0.09}, "ground_state": {"method": "r²SCAN", "program": "dft", "energy_above_hull_meV_per_atom": 74, "magnetic_order": "none"}, "notes_on_the_results": {"notes": ["By Löwdin's projections, Sn1's valence shell holds 0.80 s and 1.37 p electrons, of which the p orbital along the axis of Vzz holds 0.43 electrons, and the two across it 0.47 each on average; Sn2's valence shell holds 0.75 s and 1.35 p electrons, of which the p orbital along the axis of Vzz holds 0.46 electrons, and the two across it 0.45 each on average. These counts move charge from anions to cations, so they compare only between sites with like neighbours, and to about 0.03 electron. In our tests an imbalance of under 0.2 electron followed the gradient poorly. In a few test crystals an s electron was worth about +3.6 mm/s of shift, and a p electron −0.4."]}, "run_times": {"this_property": ["r²SCAN single point with electric field gradients (52 atoms, 60 k-points): 35 s on 16 vCPUs (Intel Xeon).", "r²SCAN single point (52 atoms, 60 k-points): 38 s on 16 vCPUs (Intel Xeon).", "Together these used 19 vCPU-minutes."]}}